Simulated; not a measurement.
{"formula": "BaTiSe3", "space_group": "P6_3/mmc", "property": "dilute substitutional solute", "of": {"solute": "Rh"}, "method": {"name": "r²SCAN+rVV10 supercell, relaxed in a fixed cell and corrected for its strain", "program": "dft", "known_error": "In pure non-magnetic metals, plain r²SCAN missed 22 measured heats of solution by 0.13 eV on average and up to 0.5, 32 changes of volume by 0.6 Å³ and up to 3.8, with transition metals' the worst, and 18 bindings with a vacancy by 0.07 eV and up to 0.2, and all three heats at saturation were 0.3 to 0.7 eV too high; no compound was checked."}, "notes": ["One atom of Rh took the place of one of Ti or Se or Ba in a supercell of 60 atoms that repeats every 12.0 Å, and the atoms were relaxed in the fixed cell. Each of three unlike sites was calculated."], "caution": "Some of these results are doubtful; see the notes after them.", "structure": {"cell": {"a": 7.028, "c": 6.008}, "sites": [["Ba", "2c", "1/3", "2/3", 0.25], ["Ti", "2a", 0, 0, 0], ["Se", "6h", 0.8306, 0.6612, 0.25]], "relaxed_in": "r²SCAN+rVV10", "starting_structure": "a calculated one from the Materials Project"}, "values": {"heat_of_solution_from_its_element_eV": null, "heat_of_solution_at_saturation_eV": null, "change_of_volume_Å3_per_solute_atom": null}, "ground_state": {"method": "r²SCAN+rVV10", "program": "dft", "energy_above_hull_meV_per_atom": 5, "magnetic_order": "none"}, "notes_on_the_results": {"notes": ["Those differ slightly, which adds to the error of any difference between the runs, and can by itself fail a check.", "With the Rh on Ti, a check fails. The crystal itself has a lower form, into which the defect lets it relax. With the atom put back, the supercell of 60 atoms relaxes to 11 meV per atom under the crystal, or 0.66 eV in all. There Ti has moved furthest, by 0.62 Å, and to within 0.1 Å the space group is Cmc2_1. With the Rh on Se, a check fails. Of the 43 atoms over 5.0 Å away, it moves 4 by more than the 0.5 Å that is allowed. The largest such move is Se's 0.74 Å, so the supercell may be too small for it, or the crystal unstable. The crystal itself has a lower form, into which the defect lets it relax. With the atom put back, the supercell of 60 atoms relaxes to 11 meV per atom under the crystal, or 0.66 eV in all. There Ti has moved furthest, by 0.52 Å, and to within 0.1 Å the space group is C2. So the numbers below are only as calculated, and none counts as a value.", "Its heat of solution on Ti is −0.37 eV, counted from fcc Rh (space group Fm-3m), so dissolving it gives off heat. That is for the growth of the host that favours the solute most, with a chemical potential, counted from the element at 0 K, of −3.34 eV for Ti, in equilibrium with solid TiSe₂ from the Materials Project, solid Ba₂TiSe₄ from Alexandria and solid Ba₂TiSe₅ (structure by analogy). The heat would be 1.15 eV on Se and 1.75 eV on Ba, in the growth that favours each. So those differences needn't be site preferences. The Rh prefers the site of Ti to that of Se by 2.10 eV where the host is grown poorest in Ti or Ba, and the site of Ti to that of Se by 0.37 eV where it is poorest in Se. At saturation the heat on Ti is 0.63 eV, with chemical potentials, counted from the elements at 0 K, of −1.00 eV for Rh and −3.34 eV for Ti, in equilibrium with solid TiSe₂ from the Materials Project and solid RhSe₂ from the Materials Project. The higher the heat at saturation, the less dissolves.", "With the Rh on Ti, relaxing moves the nearest atoms: 6 Se by between 0.27 Å inwards and 0.21 Å outwards; 2 Ti by between 0.51 Å inwards and 0.25 Å outwards. The Rh ends 0.39 Å off the site, and as nearest neighbours has 6 Se at 2.49 to 2.52 Å and 2 Ti at 2.87 Å. By the cell's stress and the host's bulk modulus, each atom of Rh would shrink the crystal by 6.3 Å³, or 25% of a mean atom's volume. The solute is set against the supercell relaxed without it, which lies 0.66 eV under the undistorted crystal. The Rh has next to no moment.", "With the Rh on Ba, a check fails. Of the 35 atoms over 6.0 Å away, it moves 10 by more than the 0.5 Å that is allowed. The largest such move is Se's 1.09 Å, so the supercell may be too small for it, or the crystal unstable. The crystal itself has a lower form, into which the defect lets it relax. With the atom put back, the supercell of 60 atoms relaxes to 11 meV per atom under the crystal, or 0.66 eV in all. There Ti has moved furthest, by 0.55 Å, and to within 0.1 Å the space group is P1. That bears only on a much dearer site's figure.", "No site between the atoms was calculated. Each cell was relaxed again after the Rh had been pushed 0.3 Å off its place, so that no symmetry could hold it. That lowered the cell's energy by 0.46 eV for the lone Rh on Ti, 1.19 eV for the lone Rh on Se and 3.43 eV for the lone Rh on Ba, and the results above are for those forms. A lower form may still have been missed. Zero-point motion and the entropy of vibrations are left out."]}, "run_times": {"this_property": ["Choice of a supercell: 2 s on 16 vCPUs (Intel Xeon).", "r²SCAN+rVV10 single point, 17 runs: from 7 s (10 atoms, 750 k-points) to 17 min (60 atoms, 5×5×5 k-mesh, spin-polarised) on 16 vCPUs, summing to 71 min.", "r²SCAN+rVV10 relaxation in a fixed cell, 14 runs (60 atoms, 3×3×3 k-mesh): from 44 s (5 steps) to 13 min (spin-polarised, 24 steps) on 16 vCPUs, summing to 58 min.", "r²SCAN+rVV10 single point, with its SCF unconverged (60 atoms, 5×5×5 k-mesh, spin-polarised): 83 min on 16 vCPUs (AMD EPYC).", "r²SCAN+rVV10 single point (60 atoms, 5×5×5 k-mesh, spin-polarised): 46 min on 32 vCPUs (Intel Xeon).", "Together these used 81 vCPU-hours.", "Its runs, timed or not, include those on the perfect crystal, but not any shared ones behind its elements' energies and its competing phases."]}}